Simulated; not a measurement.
{"formula": "SrMoO4", "space_group": "I4_1/a", "property": "infrared spectrum", "method": {"name": "r²SCAN, from the harmonic vibrations at Γ and the Born charges", "program": "dft", "known_error": "In our tests of r²SCAN on 200 measured infrared and Raman lines of 41 crystals, half of the frequencies were within 1.6% and nine in ten within 7%, soft ones worst, but no intensity was compared with a measurement."}, "notes": ["By symmetry, the optical modes are 3Ag + 5Bg + 5Eg, seen in Raman spectra alone; 4Au + 4Eu, seen in infrared spectra alone; and 3Bu, seen in neither.", "The lines are at their harmonic, transverse frequencies. Stability away from Γ wasn't calculated. Only some are described one by one, mostly the strongest. Intensities are areas, averaged over directions and for a mole of the formula as it's written. A relative one has the largest as 100, and is null where symmetry forbids the line. Brackets give the direction of the field that is absorbed. Only the main shares of the kinetic energy are given. A line with no motion named may still stretch bonds.", "The remaining notes are on the crystal's structure and ground state.", "In a wide-gap oxide of Ti, V, Nb, Ta, Mo or W, the gap in r²SCAN is typically 0 to 15% below the measured edge of absorption, by our tests."], "caution": "The crystal's structure or ground state is in some doubt; see the notes after the results.", "values": {"infrared_active_lines": 8, "strongest_line_cm-1": 811, "its_intensity_km_per_mol": 2078, "total_intensity_km_per_mol": 3922, "highest_polar_longitudinal_frequency_cm-1": 917, "lines": [{"frequency_cm-1": 96, "symmetry": "Bg", "relative_intensity": null, "raman_active": true, "kinetic_energy": "Mo 63%, O 22%", "motion": "shifts MoO₄ groups"}, {"frequency_cm-1": 130, "symmetry": "Eu (⊥ c)", "relative_intensity": 10, "raman_active": false, "kinetic_energy": "O 75%, Sr 23%", "motion": "turns MoO₄ groups"}, {"frequency_cm-1": 153, "symmetry": "Au (∥ c)", "relative_intensity": 4, "raman_active": false, "kinetic_energy": "Sr 63%, Mo 28%"}, {"frequency_cm-1": 165, "symmetry": "Eu (⊥ c)", "relative_intensity": 7, "raman_active": false, "kinetic_energy": "Sr 41%, O 36%, Mo 22%"}, {"frequency_cm-1": 265, "symmetry": "Au (∥ c)", "relative_intensity": 7, "raman_active": false, "kinetic_energy": "O 86%", "motion": "bends MoO₄ groups"}, {"frequency_cm-1": 319, "symmetry": "Eu (⊥ c)", "relative_intensity": 9, "raman_active": false, "kinetic_energy": "O 85%", "motion": "bends MoO₄ groups"}, {"frequency_cm-1": 402, "symmetry": "Au (∥ c)", "relative_intensity": 2, "raman_active": false, "kinetic_energy": "O 97%", "motion": "bends MoO₄ groups"}, {"frequency_cm-1": 794, "symmetry": "Au (∥ c)", "relative_intensity": 49, "raman_active": false, "kinetic_energy": "O 82%, Mo 18%", "motion": "stretches Mo–O antisymmetrically"}, {"frequency_cm-1": 811, "symmetry": "Eu (⊥ c)", "relative_intensity": 100, "raman_active": false, "kinetic_energy": "O 78%, Mo 22%", "motion": "stretches Mo–O antisymmetrically"}, {"frequency_cm-1": 902, "symmetry": "Bu", "relative_intensity": null, "raman_active": false, "kinetic_energy": "O 100%", "motion": "stretches Mo–O symmetrically"}], "all_absorbing_lines_cm-1": [130, 153, 165, 265, 319, 402, 794, 811], "their_relative_intensities": [10, 4, 7, 7, 9, 2, 49, 100]}, "structure": {"origin_choice": 2, "cell": {"a": 5.411, "c": 11.987}, "sites": [["Sr", "4a", 0, 0.25, 0.125], ["Mo", "4b", 0, 0.25, 0.625], ["O", "16f", 0.138, 0.0137, 0.7065]], "relaxed_in": "r²SCAN", "starting_structure": "a measured one from the Crystallography Open Database"}, "measured": ["The measured highest Raman-active phonon that isn't an LO mode is 888 cm⁻¹, by Raman scattering, on a single crystal (Frank et al., Crystals, 2019).", "A measured frequency includes anharmonicity, which a harmonic one leaves out, and a mode that the measurement doesn't see can lie higher."], "ground_state": {"method": "r²SCAN", "program": "dft", "energy_above_hull_meV_per_atom": 0, "magnetic_order": "none"}, "notes_on_the_results": {"notes": ["The Born charges, as means over directions and each element's atoms, are 2.88 for Sr, 4.24 for Mo and −1.78 for O.", "The remaining notes are on the crystal's structure and ground state.", "Learned potentials relaxed some other structures of this formula and put them higher, and DFT didn't calculate them, so one may still be lower."]}, "run_times": {"this_property": ["r²SCAN DFPT Γ-point phonons, permittivity and Born charges with their ground state (12 atoms, 75 k-points): 78 s on 16 vCPUs (AMD EPYC)."]}}